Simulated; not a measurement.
{"formula": "YSc3", "space_group": "Imm2", "property": "Bader charges", "method": {"name": "r²SCAN, with Bader's analysis of the density", "program": "our DFT code", "known_error": "In our tests on over 100 crystals, our DFT code's and VASP's mean charges of an element differed by 0.01 e in the median, and by about 0.3 e at most, in perchlorates, where our DFT code's match a calculation with all the electrons."}, "notes": ["A Bader charge is not an oxidation state: in a salt it's usually smaller, and in an alloy it also counts how the atoms share the space.", "Our own script averages the atoms' charges, and gives any maximum of the density on a bond between two like atoms of a non-metal or metalloid to those atoms.", "Electrons between the atoms, as in an electride, count as an atom's unless the density has a maximum there.", "The remaining notes are on the crystal's structure and ground state.", "r²SCAN can give a metal moments that are too large, or that the real one lacks, and can choose the wrong order."], "caution": "Some of these results are doubtful; see the notes after them.", "values": {"mean_charges_e": {"Y": 0.41, "Sc": null}, "mean_basin_volumes_Å3": {"Y": 26.1, "Sc": 25.9}, "electrons_outside_the_atoms_per_formula_unit": null}, "structure": {"cell": {"a": 3.389, "b": 10.956, "c": 5.839}, "sites": [["Y", "2a", 0, 0, 0], ["Sc", "2b", 0, 0.5, 0.0054], ["Sc", "4d", 0, 0.2454, 0.3394]], "relaxed_in": "r²SCAN", "starting_structure": "a calculated one from the Alexandria database"}, "ground_state": {"method": "r²SCAN", "program": "our DFT code", "energy_above_hull_meV_per_atom": 40, "magnetic_order": "ferromagnetic"}, "notes_on_the_results": {"notes": ["The density has maxima away from the nuclei, whose 0.51 electrons per formula unit belong to no atom.", "Some are so faint that a small change of the density could remove them. Sc has +0.03 e with them and about −0.12 without, so its charge is not settled.", "The basins leave out 4% of the cell, where the density is under 0.001 electrons per bohr³ or belongs to no atom.", "The remaining notes are on the crystal's structure and ground state.", "Another structure of this formula, one built by analogy with a form of Lu₃Y, in space group P6_3/mmc, lies 16 meV per atom below the crystal."]}, "run_times": {"this_property": ["Our DFT code, r²SCAN single point with Bader charges (4 atoms, 1,920 k-points, spin-polarised): 55 s on 16 vCPUs (AMD EPYC)."]}}